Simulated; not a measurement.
{"formula": "SrLa2Ag2Al7", "space_group": "R-3m", "property": "relaxed structure and formation energy", "method": {"name": "r²SCAN", "program": "dft", "known_error": "On alloys and other crystals with few anions or none in our tests, it missed measured formation enthalpies by 0.05 eV per atom and volumes by 1.5% on average. Its competing phases and elements may have used any of our builds. Put on one zero, their energies agreed within 0.13 meV per atom in nine of ten, but about one magnetic run in fifty ended in another state."}, "notes": ["A learned potential took the relaxation's first steps, and DFT finished it. No distortion of lower symmetry was looked for, except any that an order of spins or orbitals brings, so the crystal may be unstable against one.", "The hull is built from a list of measured and predicted phases of these elements, in the same method. Most of those were relaxed by a learned potential and then loosely by DFT, which in a few left the potential's cell as it was.", "In our tests the cohesive energies of 22 transition metals missed by 0.4 eV per atom on average, and a compound carries its elements' errors in proportion.", "The states at the Fermi level are averaged over about 0.1 eV.", "A label such as Al1 counts that element's sites, in the structure's order.", "Our list of phases has no other structure of this formula, so none was compared."], "values": {"formation_energy_eV_per_atom": -0.439, "energy_above_hull_meV_per_atom": 0, "cohesive_energy_eV_per_atom": 3.82, "band_gap_eV": 0.0, "states_at_fermi_level_per_eV_per_atom": 0.44, "unenhanced_sommerfeld_coefficient_mJ_per_K2_per_mol_of_atoms": 1.03, "density_g_per_cm3": 4.99, "volume_Å3_per_atom": 21.36, "magnetic_order": "none", "dimensions_of_bonding": 3, "is_polar": false, "nearest_neighbours_Å": {"Ag–Al": 2.72, "Al–Al": 2.79, "Sr–Ag": 3.31, "La–Al": 3.32}, "neighbours": {"Sr": "6 Ag at 3.31 Å, 12 Al at 3.61 Å and 2 La at 3.88 Å", "La": "12 Al (6 at 3.32, 3 at 3.36 and 3 at 3.37 Å), 3 La at 3.54 Å and 1 Sr at 3.88 Å", "Ag": "6 Al (3 at 2.72 and 3 at 2.80 Å), 3 Sr at 3.31 Å and 3 Ag at 3.31 Å", "Al1": "6 Al at 2.86 Å and 6 La at 3.37 Å [icosahedron]", "Al2": "2 Ag at 2.72 and 2.80 Å, 5 Al (2 at 2.79, 1 at 2.86 and 2 at 2.93 Å), 3 La (2 at 3.32 and 1 at 3.36 Å) and 2 Sr at 3.61 Å [icosahedron]"}, "lowest_mixture_of_other_formulas": [{"formula": "LaAgAl3", "space_group": "Cmcm", "share_of_atoms": 0.76, "formation_energy_eV_per_atom": -0.469, "structure_is_from": "Alexandria"}, {"formula": "Sr7Al10", "space_group": "R-3m", "share_of_atoms": 0.167, "formation_energy_eV_per_atom": -0.29, "structure_is_by_analogy": true}, {"formula": "LaAl2", "space_group": "Fd-3m", "share_of_atoms": 0.044, "formation_energy_eV_per_atom": -0.541, "structure_is_from": "the Materials Project"}, {"formula": "SrAg", "space_group": "Pnma", "share_of_atoms": 0.029, "formation_energy_eV_per_atom": -0.289, "structure_is_from": "the Materials Project"}], "energy_above_that_mixture_meV_per_atom": -2}, "structure": {"cell": {"a": 5.724, "c": 27.097}, "sites": [["Sr", "3a", 0, 0, 0], ["La", "6c", 0, 0, 0.1432], ["Ag", "6c", 0, 0, 0.3363], ["Al", "3b", 0, 0, 0.5], ["Al", "18h", 0.1627, 0.8373, 0.2519]], "relaxed_in": "r²SCAN", "before_relaxation": {"source": "a calculated one from the Open Quantum Materials Database", "space_group": "R-3m", "cell": {"a": 5.737, "c": 27.082}, "sites": [["Sr", "3a", 0, 0, 0], ["La", "6c", 0, 0, 0.1429], ["Ag", "6c", 0, 0, 0.3362], ["Al", "3b", 0, 0, 0.5], ["Al", "18h", 0.1624, 0.8376, 0.2512]]}}, "notes_on_the_results": {"notes": ["The formation energy is relative to fcc Sr (ferromagnetic in r²SCAN, unlike the real metal; the moments lower that metal by about 8 meV per Sr atom), double hcp La, fcc Ag and fcc Al.", "No lower state came from starting with parallel or opposed spins."]}, "run_times": {"relaxation_and_ground_state": ["The learned potential PET-MAD, first guess at the structure, which DFT may not use (12 atoms): 11 s on 4 vCPUs (AMD EPYC).", "r²SCAN single point, 8 runs (12 atoms): from 9 s (196 k-points, light settings) to 23 s (196 k-points, spin-polarised, light settings) on 4 vCPUs (AMD EPYC), summing to 2.0 min.", "r²SCAN single point, 4 runs (24 atoms, spin-polarised, light settings): from 13 s (98 k-points) to 26 s (100 k-points) on 16 vCPUs (AMD EPYC), summing to 72 s.", "r²SCAN relaxation (12 atoms, 196 k-points, 4 steps): 8 s on 16 vCPUs (AMD EPYC).", "r²SCAN single point with band energies (12 atoms, 196 k-points, bands at 98 k-points): 9 s on 16 vCPUs (AMD EPYC).", "Together these used 32 vCPU-minutes."]}}